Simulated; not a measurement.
{"defect": "a vacancy of O", "place": "2.6 Å into the amorphous Al₂O₃ from interface 2, monolayer MoS₂ over amorphous Al₂O₃", "stack": "amorphous Al₂O₃ on monolayer MoS₂", "series": ["the O vacancy in a stack of amorphous Al₂O₃ on monolayer MoS₂, by its depth at interface 2, monolayer MoS₂ over amorphous Al₂O₃"], "model": "The clean cell has 210 atoms and is 12.7 × 11.0 Å in the plane. It repeats 6 Å of monolayer MoS₂ and 13 Å of amorphous Al₂O₃, with no vacuum. The periodic stack alternates unstrained monolayer MoS₂ with amorphous Al₂O₃, whose outermost O atoms are 11 Å apart, across van der Waals gaps. The oxide's faces have 2.9 hydroxyl groups per nm². The oxide was melted and quenched alone, between flat walls, on the learned potential NEP89, and then annealed on the learned potential PET-MAD, while a restraint kept the film from polarising along the normal. This one was chosen from 8 that r²SCAN+rVV10 relaxed, by their energies, gaps, built-in fields and odd coordinations. r²SCAN+rVV10 aged it by keeping whichever of 168 local disturbances lowered it, and relaxed its atoms and its period. It is one model of many possible local structures. The disorder of so small a cell leaves a built-in field of about 0.4 V/nm in the film, in HSE06, which shifts its levels with depth.", "method": "Plane-wave PAW DFT in our DFT code, with waves that fade out about a cutoff of 510 eV and end at 561, the one k-point (¼, ¼, ¼) and 0.01 eV of Gaussian smearing. The meta-GGA r²SCAN and the screened hybrid HSE06 each relaxed all the atoms, at a fixed lattice. In this stack r²SCAN has rVV10 and HSE06 has D3(BJ), and the others have no dispersion. In the model that corrects for periodic images, the sheet has its bulk crystal's permittivities over one layer's spacing, and a further 0.6 Å of vacuum, with smoothed edges, parts it from the insulator on each side. That width was fitted to the far atoms' potentials in 58 charged states of such stacks with glasses, and in five with h-BN. The learned potential PET-MAD, which knows no charge, relaxed 48 starts near this site and proposed 18 forms. Rough neutral single points, and then the relaxed states' orbitals, suggested which charges could be stable with the Fermi level between about -1.0 and 3.7 eV on HSE06's scale below. No charge past ±4 was tried, nor past ±2 in a cell that differs from the clean one only by an O atom or an added H. r²SCAN relaxed the likeliest forms, and some that were built by rule, with the charge +2, +1 or 0. In each charge that it held, it also relaxed any new form among the lowest two that another learned potential found from those forms and 32 or more distortions. That search had two rounds, whose starts and forms are counted together, repeats included. The second had more and other distortions, and handed up to twice as many forms to r²SCAN. HSE06 relaxed the lowest of them and further starts, with the charge +2, +1 or 0. Each charge's lowest state was then solved again, in every functional, with a free spin and a search for lower electronic states. A charge counts only if it stays at the defect. Its periodic images are removed by this study's own solution of Komsa and Pasquarello's model, with a Gaussian charge and a fitted dipole between layers of calculated permittivity, lined up at the far atoms. As a check, HSE06 relaxed each state again in a cell of twice the area, without that search. A layer's band edges are calculated apart, in the same functional on a k-mesh, and lined up by the potential at its inner atoms. They are the bulk material's, and lack a thin layer's confinement, though a monolayer's are those of the lone sheet. A crystal's have r²SCAN's shift from spin–orbit coupling, which nothing else has, and a glass's lie in the tails of its bands. No energy has vibrations or temperature.", "known_errors": "Against 10 measured levels of dangling bonds at Si and SiC under SiO₂, HSE06 was 0.58 eV off on average (28% of the gap). That failed our check, as it did no better between like cases than predicting no change. On Si its +1/0 levels were on average 0.31 eV too low (28%), and its 0/−1 levels 0.13 eV too high (12%). On SiC those of a C adatom over a second-layer C, which may not be the measured centre, were 2.01 eV too high (62%). Against 46 measured levels of main-group defects in bulk crystals, placed in the middle of such stacks' channels, HSE06 gave a value for 43, and was 0.13 eV off on average (7% of the gap). That missed our marks, but beat predicting no change between like cases. Against 24 measured levels of transition metals placed likewise, HSE06 was 0.18 eV off on average (13% of the gap). That passed our check. Against 9 measured levels in insulators, which are less surely assigned, HSE06 gave a value for 7, and was 0.54 eV off on average (8% of the insulator's calculated gap), mostly too low. That missed our marks, but beat predicting no change between like cases. Against 36 measured valence offsets at insulators, HSE06 was 0.73 eV off on average (36% of their size), mostly too low. That missed our marks, but beat predicting no change between like cases. HSE06's isotropic hyperfine couplings were a median of 22% from 9 measured ones. That missed our marks, but beat predicting no change between like cases. This stack's HSE06 barrier for holes from MoS₂ into amorphous Al₂O₃, as a mean over its interfaces, is 2.48 eV (75%) under one laboratory's measurement, which was probably on sapphire. A 4×4 k-mesh moved r²SCAN's formation energies of seven defects by up to 0.03 eV (about 1%) in a stack on Si that is 12 Å wide, and a Si vacancy's by 0.18 eV (about 5%) in one of 11 Å. The search for forms had one round unless the method says two, and it can miss a lower one, above all in a glass. After one round, a harder search put some charge over 0.1 eV lower in r²SCAN in 18 of 70 random defects, by 0.55 eV on average (19% of those formation energies) and up to 1.3. After two, a third round did so in 8 of 50 others, by 0.47 eV on average (23% of those formation energies) and up to 1.0. A state with fewer than two unpaired electrons had our DFT code's light search for lower electronic states, and its standard one lowered none of 180 such states. In 139 defects, VASP's r²SCAN levels on the same structures differed by 0.02 eV on average (0.8% of the first layer's HSE06 gap).", "notes": ["In r²SCAN charge +2 lies 1.84 eV lower, by its relaxation alone, once the defect has moved to a site nearby, which isn't counted here.", "A cell of twice the area moves HSE06's energy of charge +2 by -0.24 eV, so the values aren't converged to better than that.", "No vacancy was annealed. An ionic glass can close up around an ionised one, so charge +2 may reach lower forms, which would raise its levels. In two bulk cells of amorphous IGZO, anneals gained 0.5 to 0.9 eV, though much of that may have been the glass's own ageing.", "The defect may have further levels in its own layer's wider gap, since a charge whose orbital lies in the bands of monolayer MoS₂ can't be kept on it here."], "conventions": "Edges, levels and orbitals count from each functional's own valence edge of monolayer MoS₂, where that layer comes nearest to the defect. A formation energy has the Fermi level there, and exchanges atoms with O₂ molecules. Atoms keep their numbers in the clean stack. The near atoms' places count from the defect's centre, with z across the layers. Each is at its periodic image nearest that, so a bond may cross the cell's edge. An IAO charge is an atom's charge in our DFT code's intrinsic atomic orbitals. A distortion leaves out any shift of the whole sheet against the film.", "the_site_in_the_clean_stack_in_HSE06": {"atoms": [{"atom": "O110", "bonds_angstrom": ["Al 1.705", "Al 1.798", "Al 1.909"], "bond_angles_degrees": [96.0, 108.7, 121.5], "iao_charge": -0.91}], "distances_between_its_neighbours_angstrom": [2.75, 2.94, 3.06]}, "band_edges_eV": {"HSE06": {"monolayer MoS₂": {"valence": 0.0, "conduction": 2.12}, "amorphous Al₂O₃": {"valence": -1.01, "conduction": 4.43}}, "HISS": {"monolayer MoS₂": {"valence": 0.0, "conduction": 2.14}, "amorphous Al₂O₃": {"valence": -1.54, "conduction": 4.97}}, "TASK": {"monolayer MoS₂": {"valence": 0.0, "conduction": 1.76}, "amorphous Al₂O₃": {"valence": -0.48, "conduction": 5.64}}, "r²SCAN": {"monolayer MoS₂": {"valence": 0.0, "conduction": 1.73}, "amorphous Al₂O₃": {"valence": -0.53, "conduction": 3.77}}}, "lowest held charges as the Fermi level rises through the gap of monolayer MoS₂": {"HSE06": ["+2", "+1", "0"], "HISS": ["+2", "+1"], "TASK": ["+2", "+1"], "r²SCAN": ["+2", "+1"]}, "charge_transition_levels": [{"charges": "+2/+1", "eV": {"HSE06": 1.74, "HISS": 1.93, "TASK": 1.71, "r²SCAN": 1.38}, "against monolayer MoS₂": {"in the gap": ["HSE06", "HISS", "TASK", "r²SCAN"]}, "in_HSE06": {"both_charges_can_be_the_lowest": true, "note": "The two charges differ in their bonds, so the distortion and any relaxation energy include that rebonding, which may have a barrier.", "from the edges of monolayer MoS₂, eV": {"over_valence": 1.74, "under_conduction": 0.38}, "from the edges of amorphous Al₂O₃, eV": {"over_valence": 2.76, "under_conduction": 2.68}, "at the fixed atoms of charge +1": {"vertical_level_eV": -0.01, "relaxation_energy_eV": 1.75}, "eV in a cell of twice the area": 1.95}}, {"charges": "+1/0", "eV": {"HSE06": 2.05, "HISS": 2.31, "TASK": 2.12, "r²SCAN": 1.81}, "against monolayer MoS₂": {"in the gap": ["HSE06"], "over the conduction edge": ["HISS", "TASK", "r²SCAN"]}, "in_HSE06": {"both_charges_can_be_the_lowest": true, "from the edges of monolayer MoS₂, eV": {"over_valence": 2.05, "under_conduction": 0.07}, "from the edges of amorphous Al₂O₃, eV": {"over_valence": 3.06, "under_conduction": 2.37}, "at the fixed atoms of charge 0": {"vertical_level_eV": 0.6, "relaxation_energy_eV": 1.46}, "eV in a cell of twice the area": 2.07}}], "U = E(q+1) + E(q−1) − 2E(q), in eV, by q": {"+1": {"HSE06": 0.31, "HISS": 0.38, "TASK": 0.41, "r²SCAN": 0.44}}, "charge_states": [{"charge": "+2", "formation_energy_eV": {"HSE06": 2.37, "HISS": 2.24, "r²SCAN": 3.16}, "in_HSE06": {"net_spin_moment_mu_B": 0, "atoms": [{"atom": "Al58", "bonds_angstrom": {"O171": 1.786, "O187": 1.858, "O197": 1.965, "O141": 1.969, "O113": 1.987}, "iao_charge": 1.36, "iao_charge_in_the_clean_stack": 1.37}, {"atom": "Al96", "bonds_angstrom": {"O186": 1.719, "O161": 1.743, "O201": 1.843, "O162": 1.848}, "bond_angles_degrees": [85.0, 95.9, 102.9, 103.8, 124.2, 149.1], "iao_charge": 1.38, "iao_charge_in_the_clean_stack": 1.34}, {"atom": "Al81", "bonds_angstrom": {"O165": 1.732, "O170": 1.753, "O197": 1.785, "O201": 1.82}, "bond_angles_degrees": [91.7, 100.1, 102.0, 103.0, 119.0, 133.4], "iao_charge": 1.37, "iao_charge_in_the_clean_stack": 1.34}], "distances_across_the_defect_angstrom": {"Al58–Al81": 3.01, "Al96–Al81": 3.1, "Al58–Al96": 3.78}, "new_bonds_angstrom": {"Al58–O141": 1.97, "Al58–O197": 1.97}, "largest_move_of_a_host_atom_angstrom": {"within 5 Å": 1.0, "beyond": 0.44}, "included_correction_for_periodic_images_eV": 0.59, "near_atoms_angstrom": {"O197": [-0.22, 1.91, 0.11], "Al58": [-1.65, 0.78, -0.62], "Al81": [1.27, 1.48, -0.77], "Al96": [1.27, -1.61, -0.58], "O201": [2.17, -0.03, -0.29], "O187": [-2.23, -0.91, -0.13], "O165": [0.69, 1.07, -2.35], "O162": [-0.08, -2.78, -0.1], "O186": [0.84, -1.51, -2.24], "O113": [-1.66, 0.0, -2.45], "Al84": [-1.73, -2.54, -0.64], "O141": [-2.99, 1.24, 0.74], "Al104": [0.07, -0.3, -3.4], "O171": [-2.35, 2.2, -1.45], "O161": [2.34, -2.82, 0.09], "O170": [2.59, 2.42, -1.44], "Al57": [-3.82, -0.27, 0.49]}}, "change of HSE06's formation energy in a cell of twice the area, eV": -0.24, "higher_forms_without_the_electronic_search": {"r²SCAN": [{"eV_higher": 0.07, "net_spin_moment_mu_B": 0, "new_bonds_angstrom": {"Al58–O165": 1.97, "Al58–O197": 2.16}}, {"eV_higher": 0.22, "net_spin_moment_mu_B": 0, "new_bonds_angstrom": {"Al58–O174": 1.81, "Al72–O155": 1.79}, "broken_bonds_angstrom": {"Al67–O113": 2.93, "Al72–O174": 2.93, "Al72–O198": 3.25}}, {"eV_higher": 0.43, "net_spin_moment_mu_B": 0, "new_bonds_angstrom": {"Al58–O143": 2.07, "Al58–O174": 1.81, "Al67–O173": 1.95, "Al72–O155": 1.81}, "broken_bonds_angstrom": {"Al67–O128": 2.65, "Al72–O174": 2.71, "Al72–O198": 3.01}}]}}, {"charge": "+1", "formation_energy_eV": {"HSE06": 4.12, "HISS": 4.16, "r²SCAN": 4.54}, "in_HSE06": {"net_spin_moment_mu_B": 1, "atoms": [{"atom": "Al58", "bonds_angstrom": {"O171": 1.777, "O113": 1.804, "O187": 1.808}, "bond_angles_degrees": [88.5, 94.9, 110.9], "iao_charge": 1.09, "iao_charge_in_the_clean_stack": 1.37}, {"atom": "Al96", "bonds_angstrom": {"O186": 1.739, "O161": 1.786, "O201": 1.867, "O162": 1.882}, "bond_angles_degrees": [82.8, 95.5, 98.4, 104.5, 113.3, 157.5], "iao_charge": 1.25, "iao_charge_in_the_clean_stack": 1.34}, {"atom": "Al81", "bonds_angstrom": {"O197": 1.722, "O170": 1.793, "O165": 1.817, "O201": 1.834}, "bond_angles_degrees": [88.7, 96.4, 98.3, 117.8, 120.7, 126.6], "iao_charge": 1.31, "iao_charge_in_the_clean_stack": 1.34}], "distances_across_the_defect_angstrom": {"Al58–Al81": 2.96, "Al96–Al81": 3.01, "Al58–Al96": 3.08}, "largest_move_of_a_host_atom_angstrom": {"within 5 Å": 0.26, "beyond": 0.27}, "hirshfeld_spins": {"Al58": 0.38, "Al96": 0.17, "Al81": 0.08, "O165": 0.06}, "hyperfine_couplings_MHz": [{"atom": "Al58", "isotope": "Al-27", "isotropic": 780.5, "principal_values": [745.7, 746.8, 848.9]}, {"atom": "Al96", "isotope": "Al-27", "isotropic": 90.6, "principal_values": [79.9, 80.4, 111.5]}, {"atom": "O165", "isotope": "O-17", "isotropic": -46.4, "principal_values": [-64.3, -37.5, -37.4]}, {"atom": "O187", "isotope": "O-17", "isotropic": -44.9, "principal_values": [-59.0, -38.1, -37.7]}], "localised_orbitals": [{"eV": 0.42, "spin": "up", "filling": 1.0, "share_on_the_near_atoms": 0.93, "largest_shares": {"Al58": 0.38, "Al96": 0.15, "O165": 0.07, "O197": 0.07}}], "included_correction_for_periodic_images_eV": 0.14, "near_atoms_angstrom": {"Al58": [-1.35, 0.3, -0.91], "Al96": [1.18, -1.43, -0.56], "Al81": [1.3, 1.57, -0.62], "O201": [2.27, 0.05, -0.28], "O197": [0.26, 2.39, 0.48], "O165": [0.63, 1.11, -2.24], "O187": [-2.41, -0.99, -0.22], "O162": [-0.13, -2.73, -0.17], "O186": [0.95, -1.49, -2.29], "O113": [-1.57, -0.22, -2.63], "O171": [-2.29, 1.76, -1.28], "Al84": [-1.8, -2.61, -0.65], "Al104": [0.14, -0.32, -3.44], "O161": [2.29, -2.69, 0.04], "O141": [-3.32, 1.25, 1.15], "O170": [2.61, 2.46, -1.47], "Al57": [-3.87, -0.24, 0.53]}}, "change of HSE06's formation energy in a cell of twice the area, eV": -0.03}, {"charge": "0", "formation_energy_eV": {"HSE06": 6.17, "HISS": 6.48, "r²SCAN": 6.36}, "in_HSE06": {"net_spin_moment_mu_B": 0, "atoms": [{"atom": "Al58", "bonds_angstrom": {"O171": 1.845, "O187": 1.845, "O113": 1.886, "Al96": 2.757, "Al81": 2.819}, "iao_charge": 0.86, "iao_charge_in_the_clean_stack": 1.37}, {"atom": "Al96", "bonds_angstrom": {"O186": 1.772, "O161": 1.852, "O201": 1.916, "O162": 1.954, "Al58": 2.757}, "iao_charge": 1.07, "iao_charge_in_the_clean_stack": 1.34}, {"atom": "Al81", "bonds_angstrom": {"O197": 1.736, "O201": 1.829, "O165": 1.843, "O170": 1.865, "Al58": 2.819}, "iao_charge": 1.25, "iao_charge_in_the_clean_stack": 1.34}], "distances_across_the_defect_angstrom": {"Al58–Al96": 2.76, "Al58–Al81": 2.82, "Al96–Al81": 2.83}, "new_bonds_angstrom": {"Al58–Al96": 2.76}, "largest_move_of_a_host_atom_angstrom": {"within 5 Å": 0.23, "beyond": 0.07}, "localised_orbitals": [{"eV": 1.3, "spin": "both", "filling": 1.0, "share_on_the_near_atoms": 0.94, "largest_shares": {"Al58": 0.35, "Al96": 0.2, "Al81": 0.06, "O165": 0.06}}], "included_correction_for_periodic_images_eV": 0.0, "near_atoms_angstrom": {"Al58": [-1.25, 0.19, -0.79], "Al96": [1.04, -1.31, -0.52], "Al81": [1.24, 1.5, -0.6], "O201": [2.34, 0.08, -0.29], "O197": [0.36, 2.48, 0.54], "O165": [0.67, 1.15, -2.31], "O187": [-2.49, -1.05, -0.23], "O162": [-0.18, -2.8, -0.19], "O186": [0.99, -1.49, -2.29], "O113": [-1.55, -0.23, -2.61], "O171": [-2.25, 1.68, -1.21], "Al84": [-1.83, -2.65, -0.65], "Al104": [0.17, -0.3, -3.42], "O161": [2.23, -2.63, 0.03], "O141": [-3.37, 1.23, 1.2], "O170": [2.59, 2.48, -1.44], "Al57": [-3.9, -0.25, 0.53]}}, "change of HSE06's formation energy in a cell of twice the area, eV": -0.01}], "to_add_to_HSE06's_formation_energies_eV": {"with O from amorphous Al₂O₃ that is in equilibrium with the element Al": -5.04}, "agreement_of_the_functionals": {"formation_energies_of_one_sign": "3 of 3"}, "run_times": ["r²SCAN relaxation in our DFT code, 8 runs (209 to 210 atoms): 71 to 249 s each on 16 vCPUs (AMD EPYC, Intel Xeon).", "search of the defect's forms with the learned potential PET-MAD, 2 runs (209 atoms): 266 to 324 s each on 16 vCPUs (AMD EPYC).", "r²SCAN single point with a search for lower states in our DFT code (210 atoms): 210 s on 16 vCPUs (AMD EPYC).", "r²SCAN rough single points on the proposed forms in our DFT code, 5 runs (209 atoms): 60 to 151 s each on 16 vCPUs (AMD EPYC 9755).", "r²SCAN relaxation in our DFT code, 5 runs (209 to 210 atoms): 14 to 26 s each on one H100.", "relaxations with a learned potential, and not DFT, 6 runs (209 atoms): 9 to 17 s each on one shared H100.", "r²SCAN single point with a search for lower states in our DFT code, 3 runs (209 atoms): 14 to 18 s each on one H100.", "HSE06 relaxation in our DFT code (210 atoms): 489 s on 16 vCPUs (AMD EPYC).", "HSE06 single point with a search for lower states in our DFT code (210 atoms): 40 s on one H200.", "HSE06 relaxation in our DFT code, 6 runs (209 to 419 atoms): 19 to 91 s each on one H100.", "HSE06 single point with a search for lower states in our DFT code, 5 runs (209 atoms): 32 to 72 s each on one H100.", "HISS single point with a search for lower states in our DFT code, 3 runs (209 atoms): 48 to 55 s each on one H100.", "HISS single point with a search for lower states in our DFT code (210 atoms): 93 s on one H200.", "TASK single point with a search for lower states in our DFT code, 3 runs (209 atoms): 13 to 20 s each on one H100.", "TASK single point with a search for lower states in our DFT code (210 atoms): 315 s on 16 vCPUs (AMD EPYC).", "HSE06 relaxation in our DFT code (420 atoms): 94 s on one H200."]}